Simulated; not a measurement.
{"formula": "Cu2ZnSnTeSe3", "space_group": "Cm", "property": "surface energy and work function", "of": {"face": "(2 0 -1)", "terminations": ["Se, with 2 Cu at 0.10 Å beneath it as cut", "ZnSe2, with Sn at 0.11 Å beneath it as cut"]}, "method": {"name": "r²SCAN+rVV10 on a slab", "program": "dft", "known_error": "In our r²SCAN tests, work functions were 0.2 eV too low on average and up to 0.7 (37 faces of 16 crystals), and five elements' mean surface energies within 21% of measurement; compounds' are untested."}, "notes": ["The surface stress is rough: in our test on one face of a metal, it went from 0.8 to 1.9 N/m with the mesh and the thickness.", "The cut breaks 4.3 Cu–Se (2.41 Å), 2.1 Sn–Te (2.75 Å) and 2.1 Zn–Se (2.46 Å) bonds per nm², for the two new faces together.", "The slab's two sides differ, so its energy and stress are their means, and any pair of numbers is in the order of the terminations.", "The slab is bare and stoichiometric. A learned potential (PET-OMat) chose its cut and starting positions, from which r²SCAN+rVV10 relaxed it, with its middle held. A reconstruction may have been missed, and no other thickness was tried.", "The values leave out spin–orbit coupling.", "The remaining notes are on the crystal's structure and ground state.", "r²SCAN+rVV10 puts Cu's and Ag's filled d levels too high, so such a compound's gap is typically 0.6 to 1.1 eV too narrow, and can close."], "structure": {"cell": {"a": 8.192, "b": 8.128, "c": 7.076, "beta": 125.21}, "sites": [["Cu", "4b", 0, 0.2362, 0], ["Zn", "2a", 0.5027, 0, 0.5233], ["Sn", "2a", 0.0185, 0, 0.5169], ["Te", "2a", 0.6073, 0, 0.2358], ["Se", "2a", 0.1361, 0, 0.2477], ["Se", "4b", 0.1408, 0.258, 0.7822]], "relaxed_in": "r²SCAN+rVV10", "starting_structure": "a calculated one from the Open Quantum Materials Database", "slab": {"atoms": 24, "thickness_A": 12.3, "surface_cell": {"a": 7.07, "b": 7.07, "gamma": 109.8}}}, "values": {"mean_surface_energy_J_per_m2": 0.54, "work_function_eV": [5.43, 5.34], "mean_tensile_surface_stress_averaged_over_directions_N_per_m": 0.9, "outer_atoms_move_out_from_slab_middle_A": [{"Se": 0.09}, {"Se": 0.04, "Zn": -0.54}]}, "ground_state": {"method": "r²SCAN+rVV10", "program": "dft", "energy_above_hull_meV_per_atom": 30, "magnetic_order": "none"}, "notes_on_the_results": {"notes": ["Another cut of this face gives 0.54 J/m², as the mean of its two sides."]}, "run_times": {"this_property": ["The learned potential PET-OMat, first guess at the structure, which DFT may not use (8 atoms): 13 s on 4 vCPUs (Intel Xeon).", "The learned potential PET-OMat, screening and relaxations of candidate slabs, 3 runs (at most 112 atoms): from 40 s (1 face) to 2.6 min (13 faces) on 16 vCPUs, summing to 4.2 min.", "r²SCAN+rVV10 relaxation in a fixed cell, 6 runs (cell with vacuum): from 48 s (24 atoms, 36 k-points, 4 steps) to 5.5 min (48 atoms, 24 k-points, 7 steps) on 16 vCPUs (AMD EPYC), summing to 16 min.", "r²SCAN+rVV10 single point, 11 runs: from 33 s (8 atoms, 1,024 k-points) to 3.5 min (48 atoms, 50 k-points, cell with vacuum) on 16 vCPUs, summing to 19 min.", "r²SCAN+rVV10 single point with band energies, 2 runs (cell with vacuum): 3.3 min (24 atoms, 100 k-points, bands at 38 k-points) and 3.8 min (48 atoms, 40 k-points, bands at 17 k-points) on 16 vCPUs (AMD EPYC).", "Together these used 12 vCPU-hours.", "These runs were for 6 cuts of its faces together."]}}